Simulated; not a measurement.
{"formula": "Sn(OH)Cl", "space_group": "C2/m", "property": "refractive index and optical absorption", "method": {"name": "r²SCAN+rVV10 by independent particles, moved to HSE06's gap, without excitons, local fields, phonons or spin–orbit coupling", "program": "dft", "known_error": "In our tests on 54 crystals with direct gaps over 1.2 eV, it missed the refractive index measured below the gap by 3% on average, while Abbe numbers were about a quarter too high, and absorption near the edge was often only half the measured."}, "notes": ["Local fields would lower the index and the absorption most for light polarised perpendicular to its chains.", "The onsets share the error of HSE06's gap. In our tests on 31 oxides and halides of Zn, Cd, Ga, In, Ge, Sn or Sb, HSE06's gap was nearly always narrower than the measured one, by 0.55 eV on average.", "Coordinates of k are in the reciprocal axes of the conventional cell.", "The remaining notes are on the crystal's structure and ground state.", "The gap in r²SCAN+rVV10 is typically 20 to 30% too narrow, by our tests."], "values": {"refractive_index_at_long_wavelengths": 2.13, "electronic_permittivity": 4.53, "refractive_index_at_589_nm": 2.23, "refractive_index_at_589_nm_by_polarisation": {"at 17° from c": 2.05, "along b": 2.24, "at 11° from a": 2.37}, "birefringence_at_long_wavelengths": 0.252, "birefringence_at_589_nm": 0.317, "abbe_number": 15, "onset_of_direct_absorption_at_1_per_μm_eV": 3.31, "onset_above_band_gap_eV": 0.06, "onset_of_direct_absorption_at_10_per_μm_eV": 3.91, "direct_absorption_at_589_nm_per_μm": 0, "efficiency_of_an_ideal_solar_cell_0.5_μm_thick_by_direct_absorption_percent": 2.1}, "structure": {"cell": {"a": 10.932, "b": 3.823, "c": 7.423, "beta": 118.23}, "sites": [["Sn", "4i", 0.1576, 0, 0.2552], ["O", "4i", 0.2029, 0, 0.5774], ["H", "4i", 0.1243, 0, 0.6045], ["Cl", "4i", 0.4556, 0, 0.2316]], "relaxed_in": "r²SCAN+rVV10", "starting_structure": "a calculated one, made by putting other elements into a structure from the Materials Project or the Crystallography Open Database and relaxing it with the learned potential PET-OMat"}, "ground_state": {"method": "r²SCAN+rVV10", "program": "dft", "energy_above_hull_meV_per_atom": 23, "magnetic_order": "none"}, "notes_on_the_results": {"notes": ["Every transition is moved up by 0.51 eV, which makes the least direct gap 3.29 eV, as in HSE06. The band gap in HSE06 is 3.25 eV, and without phonons nothing is absorbed between the two.", "The transition across r²SCAN+rVV10's least direct gap, at a point near k = (0.92, 0, −0.61), is allowed: its Kane energy 2|p|²/m is 1.42 eV, as a mean over polarisations.", "Some polarisation reaches 1 per μm at 3.29 eV, and at 4.26 eV all of them do, a spread of 0.98 eV. The first polarisation lies nearly perpendicular to the bc plane and the last along b, 90° apart.", "Up to 10 eV, the mean ε₂, smoothed by 0.1 eV, has peaks of 6.1 at 5.1 eV and 7.1 at 6.6 eV."]}, "run_times": {"this_property": ["HSE06 single point with band energies (8 atoms, 81 k-points, bands at 6 k-points): 15 s on 16 vCPUs (AMD EPYC).", "r²SCAN+rVV10 single point with independent-particle optics (8 atoms, 120 k-points, 60-point k-mesh for the optics, 57 bands, k·p interpolation between the k-points): 43 s on 4 vCPUs (Intel Xeon).", "r²SCAN+rVV10 single point with independent-particle optics (8 atoms, 120 k-points, 1 k-point for the optics, 15 empty bands): 22 s on 4 vCPUs (Intel Xeon).", "Together these used 8.3 vCPU-minutes."]}}